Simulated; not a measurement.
{"reaction": "AsCl2(NH2) → AsCl2 + NH2", "what": "Loss of NH2 from aminodichloroarsine as a radical, in the gas", "ligands": {"NH2": "amido"}, "about": "Each species is calculated as one uncharged molecule in vacuum, in its lowest form found, whatever its form in a real solid, liquid or vapour. Molecules are chosen to fill series, and some have never been made.", "series": ["Loss of NH2 from MCl2(NH2) as a radical, in the gas", "Loss of X from AsCl2X as a radical, in the gas", "Loss of NH2 from As(NH2)Z2 as a radical, in the gas"], "method": {"program": "The DFT code, in Gaussian basis sets, with all electrons and scalar relativity (X2C).", "structures": "Shapes, conformers and spins were searched with the learned potential OrbMol-v2. The lowest few of each spin were then relaxed in PBE0-D3(BJ), which also gave the harmonic vibrations. That used x2c-TZVPPall on C and H, and the energies' basis on other atoms.", "energies": "Single points on those structures, each with a search for lower electronic states, in x2c-TZVPPall (quadruple zeta from K on) with added diffuse functions, and with no counterpoise correction. Open shells are unrestricted, and so is a singlet where that lowers it. Each species has the spin that is lowest in ωB97M-V, which is the main method. ωB97M(2) is a double hybrid.", "CCSD(T)": "On restricted Hartree–Fock orbitals, in x2c-TZVPPall, plus MP2's change on going to x2c-QZVPPall with added diffuse functions. Hf to Hg instead have cc-pwCVTZ-PP and cc-pwCVQZ-PP, with core potentials. The valence is correlated, with any shells just under it, and the rest is frozen. It isn't extrapolated to a complete basis.", "thermal_terms": "An ideal gas at 1 bar, of rigid rotors with PBE0-D3(BJ)'s unscaled harmonic vibrations. The entropy of modes under about 100 cm⁻¹ is damped by Grimme's formula. Only one conformer counts, so entropies and free energies of floppy molecules are rough. All the methods share these terms, and the spin–orbit shift.", "charges_and_bond_orders": "Intrinsic charges and spin populations come from the DFT code's own form of intrinsic atomic orbitals, and bond orders are Wiberg–Mayer indices in similar orbitals.", "spin_orbit_coupling": "Only degenerate radicals' first-order lowering is counted, from their PBE0 orbitals, or for a free atom from the DFT code's built-in PBE atom."}, "check_against_measurements": "This reaction counts as unchecked, as the check had too few cases like it. On 36 measured main-group bond enthalpies (nearly all to H, halogens or alkyls, and none of them to Ga or In), ωB97M-V is off by a mean of 10 kJ/mol (3.1%), and passes the marks that were set beforehand.", "check_of_the_search": "Of 139 random reactions that were searched again, with 2.5 times the effort and other random starts, 0 of 263 species and 2 of 32 saddles came out over 4 kJ/mol lower. The largest fall in a barrier was 41 kJ/mol (13%). The reaction enthalpies moved by a mean of 0.1 kJ/mol (0.04%). That leaves out 1 whose repeat hadn't ended.", "products_less_reactants": {"enthalpy_at_298_K_kJ_per_mol": {"ωB97M-V": 290.6, "PBE0-D3(BJ)": 284.5, "r²SCAN-D4": 275.2, "ωB97M(2)": 298.5, "CCSD(T)": 287.4}, "agreement": "The 5 values agree on its sign. They span 23 kJ/mol, or 8% of ωB97M-V's.", "its_parts_kJ_per_mol": {"ωB97M-V electronic energy": 304.7, "spin–orbit shift": 0.0, "PBE0-D3(BJ) zero-point energy": -18.9, "heating to 298 K": 4.8}, "PBE0-D3(BJ)_entropy_at_298_K_J_per_mol_K": 154, "ωB97M-V_Gibbs_energy_at_1_bar_kJ_per_mol": {"298 K": 245, "500 K": 214, "700 K": 183}, "D3(BJ)_dispersion's_part_of_PBE0's_value_kJ_per_mol": 6.7}, "the_broken_bond_in_PBE0-D3(BJ)": {"ligand": "NH2", "distances_Å": {"As–N": 1.812}, "bond_order": 1.01, "relaxed_force_constant_N_per_m": 318, "ligand's_intrinsic_charge_e": -0.24, "ligand's_Bader_charge_e": -0.44, "electronic_energy_to_part_the_unrelaxed_fragments_kJ_per_mol": 304, "their_relaxation_afterwards_kJ_per_mol": {"the rest": -3, "the ligand": -3}}, "ceilings_on_the_rate": {"method": "A rough ceiling, as no path was searched: the equilibrium constant, times the rate at which the two products would rejoin if every collision of hard spheres 5 Å across did so, and at most kT/h. A barrier to rejoining, a change of spin or the need to line up makes the real rate lower, perhaps by powers of ten. It's the forward rate alone, in the high-pressure limit, so a small molecule at a reactor's pressure can be far slower, and a surface far faster. The rates aren't checked against measurements, and an error of 10 kJ/mol changes one 8-fold at 300 °C. The methods share their entropies, whose error can be tenfold too, and isn't in the spread.", "200 °C": {"log10_of_the_rate_per_s": {"ωB97M-V": -14.0, "PBE0-D3(BJ)": -13.4, "r²SCAN-D4": -12.3, "ωB97M(2)": -14.9, "CCSD(T)": -13.7}, "spread_across_methods_in_powers_of_ten": 2.6, "in_ωB97M-V": {"set_by": "the products' parting", "ΔH_kJ_per_mol": 290, "log10_of_the_prefactor_of_exp(−ΔH/RT)_per_s": 18.0}}, "300 °C": {"log10_of_the_rate_per_s": {"ωB97M-V": -8.5, "PBE0-D3(BJ)": -7.9, "r²SCAN-D4": -7.1, "ωB97M(2)": -9.2, "CCSD(T)": -8.2}, "spread_across_methods_in_powers_of_ten": 2.1, "in_ωB97M-V": {"set_by": "the products' parting", "ΔH_kJ_per_mol": 289, "log10_of_the_prefactor_of_exp(−ΔH/RT)_per_s": 17.9}}, "400 °C": {"log10_of_the_rate_per_s": {"ωB97M-V": -4.6, "PBE0-D3(BJ)": -4.1, "r²SCAN-D4": -3.4, "ωB97M(2)": -5.2, "CCSD(T)": -4.4}, "spread_across_methods_in_powers_of_ten": 1.8, "in_ωB97M-V": {"set_by": "the products' parting", "ΔH_kJ_per_mol": 288, "log10_of_the_prefactor_of_exp(−ΔH/RT)_per_s": 17.7}}}, "species": [{"species": "AsCl2(NH2)", "name": "aminodichloroarsine", "formula": "H2AsCl2N", "spin": "singlet", "starts_relaxed": {"by the learned potential": 24, "by DFT, until clearly higher": 3}, "in_PBE0-D3(BJ)": {"bonds_to_the_centre": [{"ligand": "Cl", "count": 1, "distances_Å": {"As–Cl": 2.213}, "bond_order": 0.82, "relaxed_force_constant_N_per_m": 190, "ligand's_intrinsic_charge_e": -0.35}, {"ligand": "Cl", "count": 1, "distances_Å": {"As–Cl": 2.174}, "bond_order": 0.9, "relaxed_force_constant_N_per_m": 228, "ligand's_intrinsic_charge_e": -0.29}, {"ligand": "NH2", "count": 1, "distances_Å": {"As–N": 1.812}, "bond_order": 1.01, "relaxed_force_constant_N_per_m": 318, "ligand's_intrinsic_charge_e": -0.24}], "angles_degrees": {"Cl–As–Cl": [98], "Cl–As–N": [95, 103]}, "centre's_charge_e": {"intrinsic": 0.89, "Bader": 1.45}, "dipole_moment_D": 2.37, "highest_filled_level_eV": -8.27, "orbital_gap_eV": 6.77, "zero_point_energy_kJ_per_mol": 75.2, "entropy_at_298_K_J_per_mol_K": 341, "strongest_harmonic_infrared_bands_[cm⁻¹,km/mol]": [[368, 89], [404, 51], [580, 214], [1561, 36], [3646, 34]], "atoms_Å": "As 0.000 0.000 0.000; Cl 0.902 -1.883 0.734; Cl 1.575 1.359 0.629; N -1.144 0.448 1.331; H -0.729 0.505 2.252; H -1.969 -0.138 1.352"}}, {"species": "AsCl2", "name": "arsenic dichloride", "formula": "AsCl2", "spin": "doublet", "⟨S²⟩_in_ωB97M-V": 0.753, "starts_relaxed": {"by the learned potential": 8, "by DFT, until clearly higher": 3}, "in_PBE0-D3(BJ)": {"bonds_to_the_centre": [{"ligand": "Cl", "count": 2, "distances_Å": {"As–Cl": 2.158}, "bond_order": 1.02, "relaxed_force_constant_N_per_m": 240, "ligand's_intrinsic_charge_e": -0.25}], "angles_degrees": {"Cl–As–Cl": [101]}, "centre's_charge_e": {"intrinsic": 0.51, "Bader": 0.94}, "centre's_intrinsic_spin_population": 0.87, "dipole_moment_D": 1.55, "highest_filled_level_eV": -6.62, "orbital_gap_eV": 3.27, "zero_point_energy_kJ_per_mol": 5.9, "entropy_at_298_K_J_per_mol_K": 300, "strongest_harmonic_infrared_bands_[cm⁻¹,km/mol]": [[161, 1], [402, 94], [425, 27]], "atoms_Å": "As 0.000 0.000 0.000; Cl -0.636 -0.340 2.035; Cl 1.791 -1.202 -0.069"}}, {"species": "NH2", "name": "aminyl radical", "formula": "H2N", "smiles": "[NH2]", "spin": "doublet", "⟨S²⟩_in_ωB97M-V": 0.753}], "run_times": ["search over shapes, conformers and spins, with the learned potential OrbMol-v2, 3 runs (3 to 6 atoms): 11 to 28 s each on 4 vCPUs (AMD EPYC).", "PBE0-D3(BJ) relaxations and vibrations, in the DFT code, 3 runs (3 to 6 atoms): 11 to 223 s each on 4 vCPUs (AMD EPYC).", "single points in four functionals, with PBE0's charges and bond orders, in the DFT code, 3 runs (3 to 6 atoms): 13 to 56 s each on 4 vCPUs (AMD EPYC).", "CCSD(T) in a triple-zeta basis, and MP2 in a quadruple-zeta one, in the DFT code (6 atoms): 19 s on 8 vCPUs (AMD EPYC).", "CCSD(T) in a triple-zeta basis, and MP2 in a quadruple-zeta one, in the DFT code, 2 runs (3 atoms): 6 to 23 s each on 4 vCPUs (AMD EPYC).", "PBE0-D3(BJ) single points of the two unrelaxed fragments, in the DFT code (3 atoms): 6 s on 4 vCPUs (AMD EPYC)."]}